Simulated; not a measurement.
{"formula": "Cu2CdSnTe3S", "space_group": "Cm", "property": "surface energy and band edges", "of": {"face": "(1 1 -1)", "terminations": ["half a plane of Cd, with S at 0.61 Å beneath it as cut", "half a plane of Cd, with Te at 0.60 Å beneath it as cut"]}, "method": {"name": "r²SCAN+rVV10 on a slab, with HSE06 for the band edges that are marked so", "program": "dft", "known_error": "In our tests on ten faces, ionisation energies were on average 0.4 eV off in HSE06 and 0.8 in r²SCAN, and up to 1.1 and 1.7 too low (MgO), and seven faces' affinities 0.3 and 0.4 eV off on average, and up to 0.9 and 1.2; the surface energy is untested."}, "notes": ["The cut leaves half of one plane on each side, and a face that ends in a whole plane can have very different values.", "The cut breaks 3.7 Cd–Te (2.81 to 2.83 Å), 2.5 Cu–S (2.28 Å), 2.5 Cu–Te (2.57 Å) and 1.2 Cd–S (2.57 Å) bonds per nm², for the two new faces together.", "The slab's two sides differ, so its energy and stress are their means, and any pair of numbers is in the order of the terminations.", "The slab is bare and stoichiometric. A learned potential (PET-OMat) chose its cut and starting positions, from which r²SCAN+rVV10 relaxed it, with its middle held. A reconstruction may have been missed.", "The remaining notes are on the crystal's structure and ground state.", "The ground state's two gaps alone don't show whether spin–orbit coupling has inverted the bands.", "r²SCAN+rVV10 puts Cu's and Ag's filled d levels too high, so such a compound's gap is typically 0.6 to 1.1 eV too narrow, and can close."], "caution": "Some of these results are doubtful; see the notes after them.", "structure": {"cell": {"a": 8.544, "b": 8.569, "c": 7.3, "beta": 125.2}, "sites": [["Cu", "4b", 0, 0.2241, 0], ["Cd", "2a", 0.4687, 0, 0.4588], ["Sn", "2a", 0.0053, 0, 0.4693], ["Te", "2a", 0.6062, 0, 0.1873], ["Te", "4b", 0.1336, 0.25, 0.763], ["S", "2a", 0.101, 0, 0.2046]], "relaxed_in": "r²SCAN+rVV10", "starting_structure": "a calculated one from the Open Quantum Materials Database", "slab": {"atoms": 64, "thickness_A": 21.5, "surface_cell": {"a": 7.34, "b": 11.32, "gamma": 102.3}}}, "values": {"mean_surface_energy_J_per_m2": 0.54, "ionisation_energy_eV": [5.17, 4.35], "electron_affinity_eV": [4.99, 4.17], "ionisation_energy_hse06_eV": [5.6, 4.67], "electron_affinity_hse06_eV": [4.87, 3.94], "mean_tensile_surface_stress_averaged_over_directions_N_per_m": 0.1, "outer_atoms_move_out_from_slab_middle_A": [{"Cd": -1.46}, {"Cd": -0.65}]}, "ground_state": {"method": "r²SCAN+rVV10", "program": "dft", "energy_above_hull_meV_per_atom": 32, "magnetic_order": "none"}, "notes_on_the_results": {"notes": ["Relaxing moves Cd atoms by up to 2.5 Å, so the values are of a face that has rearranged, and may no longer end as it was cut.", "The values leave out spin–orbit coupling, which takes the crystal's gap from 0.18 to 0.10 eV, and can move both band edges. If it inverts the bands, the real face may have states that cross the gap.", "Another cut of this face gives 0.56 J/m², as the mean of its two sides."]}, "run_times": {"this_property": ["The learned potential PET-OMat, first guess at the structure, which DFT may not use (8 atoms): 13 s on 4 vCPUs (Intel Xeon).", "The learned potential PET-OMat, screening and relaxations of candidate slabs, 4 runs (at most 128 atoms): from 40 s (1 face) to 4.4 min (13 faces) on 16 vCPUs, summing to 7.7 min.", "r²SCAN+rVV10 single point, 29 runs: from 19 s (24 atoms, 9 k-points, cell with vacuum) to 6.4 min (64 atoms, 40 k-points, cell with vacuum) on 16 vCPUs, summing to 55 min.", "r²SCAN+rVV10 single point, 5 runs: from 19 s (8 atoms, 128 k-points) to 80 s (8 atoms, 150 k-points) on 4 vCPUs, summing to 4.2 min.", "r²SCAN+rVV10 single point (40 atoms, 16 k-points, cell with vacuum): 5 s on one H100 GPU.", "r²SCAN+rVV10 relaxation in a fixed cell, 11 runs (cell with vacuum): from 48 s (24 atoms, 12 k-points, 6 steps) to 3.4 min (64 atoms, 8 k-points, 7 steps) on 16 vCPUs (AMD EPYC), summing to 21 min.", "HSE06 single point with band energies, 2 runs (8 atoms, 75 k-points): 33 s (bands at 3 k-points) and 54 s (bands at 5 k-points) on 16 vCPUs.", "HSE06 single point, 4 runs: from 97 s (8 atoms, 75 k-points) to 20 min (24 atoms, 9 k-points, cell with vacuum) on 16 vCPUs, summing to 44 min.", "HSE06 single point, 2 runs (48 atoms, 6 k-points, cell with vacuum): 42 to 50 min each on 32 vCPUs (AMD EPYC).", "r²SCAN+rVV10 single point with band energies, 2 runs (8 atoms, bands at 1 k-point): 21 s (100 k-points) and 24 s (75 k-points) on 4 vCPUs (Intel Xeon).", "r²SCAN+rVV10 single point with band energies, 4 runs (cell with vacuum): from 81 s (32 atoms, 20 k-points, bands at 20 k-points) to 4.2 min (64 atoms, 12 k-points, bands at 17 k-points) on 16 vCPUs (AMD EPYC), summing to 11 min.", "Together these used 86 vCPU-hours and 5 s of an H100.", "These runs were for 7 cuts of its faces together."]}}